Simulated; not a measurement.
{"formula": "MnCl2", "space_group": "R-3m", "property": "dielectric response", "method": {"name": "r²SCAN+U+rVV10 (U = 1.7 eV on Mn) finite displacements for the vibrations and the Born charges, by forces and Berry phases, and HSE06 perturbation theory for the electronic permittivity, at 0 K, in its magnetic order", "program": "dft", "known_error": "In our tests of this method on magnetic insulators in which HSE06 gave a value, most of them with a U, the electronic permittivity was typically 5% from the measured one (12 crystals, whose mean errors reached 10%), and the static one typically 7% (15, many measured at room temperature, whose mean errors reached 21%), but no tested crystal was made of layers or chains."}, "notes": ["The indices and the reflectance, at normal incidence, hold well below the gap and above the vibrations, and the polarisability is by Clausius and Mossotti's relation. A single permittivity is a mean over directions, and the single index and the reflectance follow from the mean electronic permittivity. The principal indices are listed lowest first, and the birefringence is their spread.", "Tensors have x along a and y in the plane of a and b, and a Born tensor is that of the atom at its site's listed position, with a row for each direction of the field.", "The listed frequencies are harmonic, at Γ and transverse, with each degenerate set given once. Stability away from Γ wasn't calculated.", "The remaining notes are on the crystal's structure and ground state.", "In our tests on five chlorides and bromides, the gap in r²SCAN with a U was up to 1.5 eV too narrow.", "r²SCAN+U+rVV10 can choose the wrong magnetic order, or give one to a crystal that really has none."], "caution": "Some of these results are doubtful; see the notes after them.", "values": {"static_permittivity": 6.52, "electronic_permittivity": 3.15, "ionic_permittivity": 3.38, "refractive_index": 1.77, "principal_refractive_indices": [1.68, 1.82, 1.82], "birefringence": 0.139, "reflectance_below_the_gap": 0.078, "electronic_polarisability_Å3_per_formula_unit": 6.83, "static_permittivity_tensor": [[7.97, 0, 0], [0, 7.97, 0], [0, 0, 3.64]], "electronic_permittivity_tensor": [[3.31, 0, 0], [0, 3.31, 0], [0, 0, 2.82]], "born_charges_e": [{"site": "Mn", "mean": 2.21, "tensor": [[2.55, 0, 0], [0, 2.55, 0], [0, 0, 1.52]]}, {"site": "Cl", "mean": -1.1, "tensor": [[-1.28, 0, 0], [0, -1.28, 0], [0, 0, -0.76]]}], "infrared_active_frequencies_cm-1": [180, 256], "permittivity_that_each_adds": [3.1, 0.27], "other_optical_frequencies_cm-1": [148, 241], "highest_polar_longitudinal_frequency_cm-1": 290}, "measured": ["Measured: highest zone-centre phonon 234.5 cm⁻¹ (298 K, A1g mode, Raman).", "Measured: refractive index 1.622 (powder, at 589 nm, along c, grain immersion in white light).", "Measured: refractive index 1.708 (powder, at 589 nm, in the basal plane, grain immersion in white light).", "Measured: refractive index 1.708 (scacchite, at 589 nm, in the basal plane)."], "structure": {"cell": {"a": 3.692, "c": 17.423}, "sites": [["Mn", "3a", 0, 0, 0], ["Cl", "6c", 0, 0, 0.2536]], "relaxed_in": "r²SCAN+U+rVV10 (U = 1.7 eV on Mn)", "starting_structure": "a calculated one from the Materials Project"}, "ground_state": {"method": "r²SCAN+U+rVV10", "program": "dft", "energy_above_hull_meV_per_atom": 0, "magnetic_order": "antiferromagnetic"}, "notes_on_the_results": {"notes": ["Those differ slightly, which adds to the error of any difference between the runs, and can by itself fail a check.", "Perturbation theory here doesn't take r²SCAN with spin, so the electronic permittivity is HSE06's, on the same structure. The field's k-mesh was a little too coarse. So HSE06's response is corrected by half of the change that PBEsol+U shows from that mesh to a converged one, since HSE06's electronic permittivity changed by about that share in our tests. Uncorrected, the mean electronic permittivity is 3.12.", "Of the 3.38 that the ions add to the mean permittivity, 3.10 comes from the vibration at 180 cm⁻¹ (kinetic energy 56% Mn and 44% Cl) and 0.27 from that at 256 cm⁻¹ (56% Mn and 44% Cl). The polar vibrations' mean frequency, weighted by what each adds and taken over inverse squares, is 184 cm⁻¹.", "The lowest optical vibration's kinetic energy is 100% Cl, and the highest one's 56% Mn and 44% Cl.", "The structure's symmetry forbids piezoelectricity.", "For comparison, the crystal was relaxed again and calculated wholly in PBEsol, with a U of 3.9 eV on Mn, without dispersion forces. Its volume there is 7.8% larger. Its gap on the k-mesh is then 3.91 eV. That gives a mean electronic permittivity of 3.14 and a static one of 6.36, with the lowest vibration at 141 cm⁻¹. That relaxation, and any run in PBEsol with phonons or Berry phases, count in this record's times, but not in its values."]}, "run_times": {"this_property": ["r²SCAN+U+rVV10 finite-difference Γ-point phonons with their ground state (6 atoms, 100 k-points, spin-polarised): 11 s on 16 vCPUs (AMD EPYC).", "r²SCAN+U+rVV10 single point with Berry-phase polarisation, 4 runs (6 atoms, 6×6×6 k-mesh, spin-polarised): 9 to 24 s each on 4 vCPUs (AMD EPYC), summing to 80 s.", "HSE06 single point (6 atoms, 16 k-points, spin-polarised): 7 s on 16 vCPUs (AMD EPYC).", "HSE06 DFPT permittivity and Born charges with their ground state (6 atoms, 16 k-points, spin-polarised): 7.8 min on 16 vCPUs (AMD EPYC).", "PBEsol+U single point, 2 runs (6 atoms, spin-polarised): 5 s (100 k-points) and 9 s (338 k-points) on 4 vCPUs (AMD EPYC).", "PBEsol+U single point with band energies, 4 runs (6 atoms, spin-polarised): from 6 s (256 k-points, bands at 15 k-points) to 13 s (338 k-points, bands at 60 k-points) on 4 vCPUs (AMD EPYC), summing to 38 s.", "PBEsol+U DFPT permittivity and Born charges with their ground state (6 atoms, 16 k-points, spin-polarised): 18 s on 4 vCPUs (AMD EPYC).", "PBEsol+U DFPT permittivity and Born charges with their ground state (6 atoms, 100 k-points, further k-points of its own for the field's response, spin-polarised): 18 s on 4 vCPUs (AMD EPYC).", "PBEsol+U relaxation, 3 runs (6 atoms, spin-polarised): from 4 s (100 k-points, 2 steps) to 8 s (100 k-points, 7 steps) on 4 vCPUs (AMD EPYC), summing to 18 s.", "PBEsol+U DFPT Γ-point phonons, permittivity and Born charges with their ground state (6 atoms, 100 k-points, further k-points of its own for the field's response, spin-polarised): 17 s on 16 vCPUs (AMD EPYC).", "Together these used 2.5 vCPU-hours."]}}